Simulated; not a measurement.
{"formula": "HgZnSe2", "space_group": "Pnma", "property": "refractive index and optical absorption", "method": {"name": "r²SCAN+rVV10 by independent particles, moved to HSE06's gap, without excitons, local fields, phonons or spin–orbit coupling", "program": "dft", "known_error": "In our tests on 54 crystals with direct gaps over 1.2 eV, it missed the refractive index measured below the gap by 3% on average, while Abbe numbers were about a quarter too high, and absorption near the edge was often only half the measured."}, "notes": ["If p, d or f levels of Hg form a band edge, spin–orbit coupling mixes them, which can shrink the spread between polarisations.", "The onsets share the error of HSE06's gap. In our tests on 150 semiconductors to which it gave 1 to 4 eV, HSE06 missed the measured gap by 0.3 eV on average, and was up to about 1 eV too narrow in ionic ones.", "The remaining notes are on the crystal's structure and ground state.", "Without spin–orbit coupling, a narrow gap in r²SCAN+rVV10 of a compound of Sb, Te, Hg or Tl can be too wide as well as too narrow."], "caution": "Some of these results are doubtful; see the notes after them.", "structure": {"cell": {"a": 10.637, "b": 4.117, "c": 10.807}, "sites": [["Hg", "4c", 0.1343, 0.25, 0.1026], ["Zn", "4c", 0.0377, 0.25, 0.6283], ["Se", "4c", 0.3684, 0.25, 0.043], ["Se", "4c", 0.5058, 0.25, 0.6544]], "relaxed_in": "r²SCAN+rVV10", "starting_structure": "a calculated one from the Alexandria database"}, "values": {"refractive_index_at_long_wavelengths": 2.59, "electronic_permittivity": 6.73, "refractive_index_at_589_nm": 2.89, "refractive_index_at_589_nm_by_polarisation": {"along a": 3.18, "along b": 2.82, "along c": 2.66}, "birefringence_at_long_wavelengths": 0.335, "birefringence_at_589_nm": 0.52, "abbe_number": null, "onset_of_direct_absorption_at_1_per_μm_eV": 1.25, "onset_above_band_gap_eV": 0.04, "onset_of_direct_absorption_at_10_per_μm_eV": 2.5, "direct_absorption_at_589_nm_per_μm": 5.1, "efficiency_of_an_ideal_solar_cell_0.5_μm_thick_by_direct_absorption_percent": 30.6}, "ground_state": {"method": "r²SCAN+rVV10", "program": "dft", "energy_above_hull_meV_per_atom": 148, "magnetic_order": "none"}, "notes_on_the_results": {"notes": ["Every transition is moved up by 0.52 eV, which makes the least direct gap 1.21 eV, as in HSE06. That is also its band gap.", "The transition across r²SCAN+rVV10's least direct gap, at Γ, is allowed: its Kane energy 2|p|²/m is 2.36 eV, as a mean over polarisations (0.00 along a, 7.1 along b and 0.00 along c).", "Some polarisation reaches 1 per μm at 1.21 eV, and at 2.02 eV all of them do, a spread of 0.81 eV. By axis, it is first reached at 1.97 eV along a, 1.21 eV along b and 2.02 eV along c.", "Up to 8 eV, the mean ε₂, smoothed by 0.1 eV, has peaks of 7.5 at 4.4 eV and 7.1 at 5.8 eV.", "Light of 589 nm lies above the direct gap, so the index there is the real part of a complex one, which we haven't tested and which can change fast with the wavelength. The mean index rises by 0.1395 from 656 to 486 nm, for an Abbe number of 13.6, which doesn't count, since the crystal absorbs at or near those wavelengths.", "Sunlight (AM1.5G) offers 39.4 mA/cm² above the band gap of 1.21 eV, of which a film 500 nm thick on a mirror, with no reflection at its front, absorbs 36.3. With only the radiative loss of a perfect absorber with that gap, a film's efficiency would be 30.6%.", "The remaining notes are on the crystal's structure and ground state.", "Another structure of this formula, one from Alexandria in space group I-42d, lies 132 meV per atom below the crystal."]}, "run_times": {"this_property": ["HSE06 single point (16 atoms, 32 k-points): 25 s on 32 vCPUs (Intel Xeon).", "r²SCAN+rVV10 single point with independent-particle optics (16 atoms, 84 k-points, 42-point k-mesh for the optics, 212 bands, k·p interpolation between the k-points): 46 s on 16 vCPUs (Intel Xeon).", "r²SCAN+rVV10 single point with independent-particle optics (16 atoms, 84 k-points, 1 k-point for the optics, 26 empty bands): 32 s on 16 vCPUs (Intel Xeon).", "Together these used 34 vCPU-minutes."]}}